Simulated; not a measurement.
{"formula": "Hf4Al11Si", "space_group": "Pmmm", "property": "plasma frequency and Fermi velocity", "method": {"name": "r²SCAN", "program": "The DFT code and BoltzTraP2 26.3.1", "known_error": "In our tests on 28 metals, its plasma frequencies missed the measured ones by 13% in the median and were mostly too high, most of all in the magnets Fe and FeSn, at 1.7 and 2.6 times the measured."}, "notes": ["BoltzTraP2 interpolated the bands from 1001 irreducible k-points. The sums over the Fermi surface are at 300 K, without spin–orbit coupling. The plasma frequency is Drude's, unscreened. All electrons are taken to have one mean free path λ, which isn't calculated. Correlations that make electrons heavier are left out."], "structure": {"cell": {"a": 3.944, "b": 3.983, "c": 16.962}, "sites": [["Hf", "2q", 0, 0, 0.1215], ["Hf", "2t", 0.5, 0.5, 0.385], ["Al", "1b", 0.5, 0, 0], ["Al", "1d", 0.5, 0, 0.5], ["Al", "1e", 0, 0.5, 0], ["Al", "2q", 0, 0, 0.3727], ["Al", "2r", 0, 0.5, 0.2511], ["Al", "2s", 0.5, 0, 0.2511], ["Al", "2t", 0.5, 0.5, 0.1243], ["Si", "1g", 0, 0.5, 0.5]], "relaxed_in": "r²SCAN", "starting_structure": "a calculated one, made by putting other elements into a structure from the Materials Project or the Crystallography Open Database and relaxing it with the learned potential PET-OMat"}, "values": {"plasma_frequency_eV": 4.45, "rms_fermi_velocity_1e5_m_per_s": 6.31, "resistivity_times_mean_free_path_1e-16_ohm_m2": 17.4, "lowest_plasma_frequency_eV": 3.43, "highest_plasma_frequency_eV": 4.88, "resistivity_times_mean_free_path_along_best_axis_1e-16_ohm_m2": 14.4, "resistivity_times_mean_free_path_along_worst_axis_1e-16_ohm_m2": 28.2}, "ground_state": {"method": "r²SCAN", "program": "dft", "energy_above_hull_meV_per_atom": 24, "magnetic_order": "none"}, "notes_on_the_results": {"notes": ["The plasma frequency is 4.88 eV along a, 4.87 along b and 3.43 along c, with a root mean square of 4.45. On their own k-mesh, these sums have 0.32 states per eV and atom at the Fermi level.", "The resistivity times λ is 14.4 × 10⁻¹⁶ Ω m² along b, 14.8 along a and 28.2 along c, with a harmonic mean of 17.4."]}, "run_times": {"this_property": ["r²SCAN single point with band energies, 7 runs (16 atoms, 180 k-points): from 11 s (bands at 70 k-points) to 34 s (bands at 1,001 k-points) on 16 vCPUs (AMD EPYC), summing to 2.3 min.", "BoltzTraP2, band interpolation and Boltzmann transport, 4 runs (16 atoms, 8 bands): from 6 s (154 irreducible k-points) to 11 s (384 irreducible k-points) on 4 vCPUs (AMD EPYC), summing to 32 s.", "Together these used 38 vCPU-minutes."]}}